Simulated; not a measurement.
{"formula": "KSbO(OH)4", "space_group": "P-1", "property": "relaxed structure and formation energy", "method": {"name": "r²SCAN", "program": "dft", "known_error": "On oxides and halides in our tests, it missed measured formation enthalpies by 0.07 eV per atom and volumes by 1% on average. Its competing phases and elements may have used any of our builds. Put on one zero, their energies agreed within 0.13 meV per atom in nine of ten, but about one magnetic run in fifty ended in another state."}, "notes": ["The values with spin–orbit coupling rest on a further run, with no atom moved. All the others leave it out.", "The hull is built from a list of measured and predicted phases of these elements, in the same method. Most of those were relaxed by a learned potential and then loosely by DFT, which in a few left the potential's cell as it was.", "The formation energy leaves out zero-point energy, which matters with so much hydrogen.", "A label such as O1 counts that element's sites, in the structure's order.", "The formation energy is relative to bcc K, rhombohedral Sb, O₂ molecules and H₂ molecules.", "Our list of phases has no other structure of this formula, so none was compared.", "The gap in r²SCAN is typically 20 to 30% too narrow, by our tests."], "structure": {"cell": {"a": 5.915, "b": 6.436, "c": 7.17, "alpha": 96.22, "beta": 107.07, "gamma": 111.81}, "sites": [["K", "2i", 0.1906, 0.0386, 0.2805], ["Sb", "2i", 0.4707, 0.657, 0.1559], ["O", "2i", 0.2199, 0.6001, 0.2984], ["O", "2i", 0.2405, 0.7556, 0.9598], ["O", "2i", 0.2931, 0.3283, 0.9961], ["O", "2i", 0.3007, 0.4141, 0.6138], ["O", "2i", 0.3277, 0.0165, 0.6956], ["H", "2i", 0.0759, 0.623, 0.8758], ["H", "2i", 0.1527, 0.4125, 0.6468], ["H", "2i", 0.2743, 0.5437, 0.4187], ["H", "2i", 0.3145, 0.9187, 0.7924]], "relaxed_in": "r²SCAN", "before_relaxation": {"source": "a guess, made by putting other elements into another crystal's structure, and relaxing or resizing it with learned potentials", "space_group": "P-1", "cell": {"a": 6.179, "b": 6.299, "c": 7.331, "alpha": 94.42, "beta": 108.79, "gamma": 112.33}, "sites": [["K", "2i", 0.1872, 0.0312, 0.2822], ["Sb", "2i", 0.4678, 0.6503, 0.1531], ["O", "2i", 0.2163, 0.5845, 0.2798], ["O", "2i", 0.2488, 0.7581, 0.9545], ["O", "2i", 0.294, 0.3215, 0.9843], ["O", "2i", 0.3306, 0.4508, 0.6233], ["O", "2i", 0.3316, 0.0221, 0.6903], ["H", "2i", 0.0803, 0.6274, 0.8813], ["H", "2i", 0.2169, 0.4887, 0.6697], ["H", "2i", 0.2765, 0.5398, 0.4061], ["H", "2i", 0.3124, 0.9202, 0.7852]]}}, "values": {"formation_energy_eV_per_atom": -1.398, "energy_above_hull_meV_per_atom": 0, "cohesive_energy_eV_per_atom": 3.85, "band_gap_eV": 4.12, "gap_is_direct": false, "least_direct_gap_eV": 4.14, "density_g_per_cm3": 3.46, "volume_Å3_per_atom": 10.67, "magnetic_order": "none", "formation_energy_with_spin_orbit_eV_per_atom": -1.394, "band_gap_with_spin_orbit_eV": 4.13, "least_direct_gap_with_spin_orbit_eV": 4.15, "dimensions_of_bonding": 3, "is_polar": false, "nearest_neighbours_Å": {"O–H": 0.97, "Sb–O": 1.97, "K–O": 2.88}, "neighbours": {"K": "13 O (8 at 2.88 to 3.01 and 5 at 3.41 to 3.60 Å) [1 more O at 4.08 Å]", "Sb": "6 O at 1.97 to 2.02 Å [SbO₆ octahedron, angles 81 to 95°]", "O1": "1 H at 0.99 Å, 1 Sb at 1.99 Å and 1 K at 2.90 Å", "O2": "1 H at 0.98 Å, 1 Sb at 1.99 Å and 2 K at 2.93 and 3.41 Å", "O3": "2 Sb at 1.99 and 2.00 Å (99° apart) and 2 K at 2.89 and 2.95 Å", "O4": "1 H at 0.97 Å, 1 Sb at 2.02 Å and 3 K (1 at 2.94, 1 at 3.50 and 1 at 3.60 Å)", "O5": "1 H at 0.99 Å, 1 Sb at 1.97 Å and 3 K (1 at 2.88, 1 at 2.96 and 1 at 3.01 Å)", "H1": "1 O at 0.98 Å, facing 1 O at 1.77 Å (O–H···O 173°)", "H2": "1 O at 0.97 Å, facing 1 O at 2.32 Å (O–H···O 176°)", "H3 and H4": "1 O at 0.99 Å, facing 1 O at 1.70 to 1.72 Å (O–H···O 168 to 169°)"}, "shortest_distances_of_other_pairs_Å": {"Sb–Sb": 3.03, "K–Sb": 3.6, "K–K": 3.86}, "lowest_mixture_of_other_formulas": [{"formula": "H2O", "space_group": "Cmc2_1", "share_of_atoms": 0.545, "formation_energy_eV_per_atom": -1.045, "structure_is_from": "the Materials Project"}, {"formula": "KSbO3", "space_group": "Pn-3", "share_of_atoms": 0.455, "formation_energy_eV_per_atom": -1.786, "structure_is_from": "the Materials Project"}], "energy_above_that_mixture_meV_per_atom": -16}, "notes_on_the_results": {"notes": ["DFT reaches this structure both by itself and after a learned potential has taken the relaxation's first steps. No distortion of lower symmetry was looked for, except any that an order of spins or orbitals brings, so the crystal may be unstable against one.", "Through its 6 O, Sb shares an edge with 1 Sb. That count leaves out K.", "No moments survive from a start with parallel spins.", "The band gap is indirect, from the zone-boundary point k = (0, 0, 0.5) to Γ. The least direct gap lies at Γ. Here k is in the reciprocal axes of the conventional cell."]}, "run_times": {"relaxation_and_ground_state": ["The learned potential PET-MAD, first guess at the structure, which DFT may not use (22 atoms): 29 s on 4 vCPUs (AMD EPYC).", "r²SCAN single point, 3 runs (22 atoms): from 4 s (48 k-points, spin-polarised) to 15 s (210 k-points) on 16 vCPUs, summing to 26 s.", "r²SCAN single point (22 atoms, 36 k-points): 6 s on 4 vCPUs (AMD EPYC).", "r²SCAN relaxation, 2 runs (22 atoms, 8 steps): 9 s (36 k-points) and 17 s (48 k-points) on 16 vCPUs (Intel Xeon).", "r²SCAN single point with band energies, 2 runs (22 atoms, 48 k-points): 6 s (bands at 179 k-points) and 13 s (bands at 30 k-points) on 16 vCPUs.", "r²SCAN+SOC single point with band energies (22 atoms, 36 k-points, bands at 14 k-points): 13 s on 16 vCPUs (Intel Xeon).", "Together these used 25 vCPU-minutes."]}}